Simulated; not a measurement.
{"formula": "K3YIn2O6", "space_group": "C2/m", "property": "effective masses", "method": {"name": "r²SCAN without spin–orbit coupling or phonons, as the bare bands' conductivity masses, averaged over each edge's carriers at 300 K", "program": "The DFT code and BoltzTraP2 26.3.1", "known_error": "We have no test on bands as narrow as its holes', whose masses depend strongly on the functional, and whose real carriers often hop as small polarons, while in our tests the electrons' masses of 12 semiconductors were 8% off HSE06's."}, "notes": ["A carrier's mass is the harmonic mean over directions.", "The distance to the next band is the least at one k-point, among the states within 0.1 eV of the edge.", "Coordinates of k are in the reciprocal axes of the conventional cell.", "The remaining notes are on the crystal's structure and ground state.", "The gap in r²SCAN is typically 20 to 30% too narrow, by our tests."], "structure": {"cell": {"a": 5.805, "b": 10.055, "c": 6.46, "beta": 107.4}, "sites": [["K", "2a", 0, 0, 0], ["K", "4g", 0, 0.331, 0], ["Y", "2d", 0, 0.5, 0.5], ["In", "4h", 0, 0.1666, 0.5], ["O", "4i", 0.2214, 0, 0.688], ["O", "8j", 0.233, 0.3295, 0.6874]], "relaxed_in": "r²SCAN", "starting_structure": "a calculated one from the Alexandria database"}, "values": {"electron_mass_mₑ": 0.38, "electron_masses_by_direction_mₑ": {"along a": 0.34, "along b": 0.34, "normal to the ab plane": 0.48}, "electron_density_of_states_mass_mₑ": 0.37, "effective_density_of_conduction_states_at_300_K_per_cm3": 5.7e+18, "conduction_bottom_at": "Γ", "distance_to_the_next_conduction_band_eV": 2.91, "hole_mass_mₑ": 4.0, "hole_masses_by_direction_mₑ": {"at 5° from a": 2.6, "along b": 3.2, "at 5° from the normal to the ab plane": 17}, "hole_density_of_states_mass_mₑ": 6.3, "effective_density_of_valence_states_at_300_K_per_cm3": 3.9e+20, "valence_top_at": "near k = (0.64, 0, −0.03)", "distance_to_the_next_valence_band_eV": 0.01}, "ground_state": {"method": "r²SCAN", "program": "dft", "energy_above_hull_meV_per_atom": 23, "magnetic_order": "none"}, "run_times": {"this_property": ["r²SCAN single point with band energies, 2 runs (12 atoms, 60 k-points): 17 s (bands at 1 k-point) and 33 s (bands at 88 k-points) on 4 vCPUs (Intel Xeon).", "r²SCAN single point with band energies, 4 runs (12 atoms, 60 k-points): from 10 s (bands at 320 k-points) to 18 s (bands at 256 k-points) on 16 vCPUs (Intel Xeon), summing to 57 s.", "BoltzTraP2, band interpolation and Boltzmann transport (12 atoms, 8 bands, 591 irreducible k-points): 14 s on 4 vCPUs (AMD EPYC).", "Together these used 19 vCPU-minutes."]}}